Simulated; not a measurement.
{"formula": "Ca3Ni4Sn2", "space_group": "C2/m", "property": "Mössbauer parameters", "of": {"nucleus": "119Sn"}, "method": {"name": "r²SCAN", "program": "dft", "known_error": "In our tests its isomer shifts missed 27 measured ones by 0.12 mm/s on average, and its splittings were typically a quarter off, and too large for tin(II)."}, "notes": ["The parameters are for atoms at rest. Velocities are for the γ ray of 23.87 keV. The splitting has the sign of eQVzz, for the excited level's tabulated quadrupole moment Q of −132 mb (Stone, IAEA, INDC(NDS)-0833, 2021).", "The isomer shift is against CaSnO₃ or SnO₂, from the density at the nucleus by a straight line that is fitted to the measured shifts of 27 sites. How well it ranks similar crystals hasn't been tested.", "Spin–orbit coupling is left out, which can move the gradients at and beside Sn. In our tests it moved some heavy elements' by next to nothing, and Bi's in Bi₂Se₃ by over half."], "structure": {"cell": {"a": 10.337, "b": 4.298, "c": 8.341, "beta": 100.11}, "sites": [["Ca", "2a", 0, 0, 0], ["Ca", "4i", 0.374, 0, 0.6168], ["Ni", "4i", 0.0828, 0, 0.6291], ["Ni", "4i", 0.2554, 0, 0.917], ["Sn", "4i", 0.3226, 0, 0.224]], "relaxed_in": "r²SCAN", "starting_structure": "a calculated one from the Alexandria database"}, "values": {"sites": {"Sn": {"isomer_shift_mm_per_s": 1.63, "quadrupole_splitting_mm_per_s": -1.43, "Vzz_1e21_V_per_m2": 17.0, "asymmetry": 0.24, "Vzz_axis": "at 85° to its shortest bond (to Ni)"}}}, "ground_state": {"method": "r²SCAN", "program": "dft", "energy_above_hull_meV_per_atom": 73, "magnetic_order": "none"}, "notes_on_the_results": {"notes": ["By Löwdin's projections, Sn's valence shell holds 1.42 s and 3.40 p electrons, of which the p orbital along the axis of Vzz holds 1.12 electrons, and the two across it 1.14 each on average. These counts move charge from anions to cations, so they compare only between sites with like neighbours, and to about 0.03 electron. In our tests an imbalance of under 0.2 electron followed the gradient poorly. In a few test crystals an s electron was worth about +3.6 mm/s of shift, and a p electron −0.4."]}, "run_times": {"this_property": ["r²SCAN single point with electric field gradients, 2 runs (9 atoms): 32 s (1,176 k-points) and 68 s (2,430 k-points) on 16 vCPUs.", "r²SCAN single point (9 atoms, 480 k-points): 19 s on 16 vCPUs (AMD EPYC).", "Together these used 32 vCPU-minutes."]}}